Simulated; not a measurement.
{"formula": "Cs3Tl2Br7", "space_group": "I4/mmm", "property": "band gap", "method": {"name": "HSE06, without phonons or spin–orbit coupling, but for the values that name the coupling", "program": "dft", "known_error": "In our tests HSE06 closed several narrow gaps, of up to 0.3 eV, and an optical one of 0.75 eV. A zero can also be false where the real crystal has a lower symmetry."}, "notes": ["The calculation keeps the crystal's symmetry, so it could miss a gap that needs orbitals or charges to order, or atoms to pair."], "caution": "The crystal's structure or ground state is in some doubt; see the notes after the results.", "values": {"band_gap_eV": 0.0, "band_gap_with_spin_orbit_eV": 0.0}, "structure": {"cell": {"a": 5.686, "c": 29.449}, "sites": [["Cs", "2a", 0, 0, 0], ["Cs", "4e", 0, 0, 0.1806], ["Tl", "4e", 0, 0, 0.3997], ["Br", "2b", 0, 0, 0.5], ["Br", "4e", 0, 0, 0.3009], ["Br", "8g", 0, 0.5, 0.0959]], "relaxed_in": "r²SCAN+rVV10", "starting_structure": "a calculated one from the Alexandria database"}, "ground_state": {"method": "r²SCAN+rVV10", "program": "dft", "energy_above_hull_meV_per_atom": 33, "band_gap_eV": 0.0, "band_gap_with_spin_orbit_eV": 0.0, "magnetic_order": "none"}, "notes_on_the_results": {"notes": ["When HSE06 is made self-consistent with spin–orbit coupling, there is still no gap.", "The remaining notes are on the crystal's structure and ground state.", "In our runs, under 1% of the halogen-rich crystals that began from a measured structure were metals without moments. So the real crystal may distort, split its valences or take moments, and have a gap, though HSE06 seldom opened one in such a metal's own structure."]}, "run_times": {"this_property": ["HSE06 single point with band energies (12 atoms, 49 k-points, bands at 5 k-points): 16 s on 16 vCPUs (AMD EPYC).", "r²SCAN+SOC single point with band energies (12 atoms, 64 k-points, with a search for the band edges over many further k-points): 34 s on 16 vCPUs (Intel Xeon).", "HSE06+SOC single point with band energies (12 atoms, 49 k-points, bands at 4 k-points): 3.0 min on 32 vCPUs (Intel Xeon).", "r²SCAN single point, 2 runs (12 atoms): 10 s (25 k-points) and 35 s (243 k-points) on 4 vCPUs (Intel Xeon).", "r²SCAN single point with band energies (12 atoms, 100 k-points, bands at 60 k-points): 15 s on 16 vCPUs (Intel Xeon).", "Together these used 1.9 vCPU-hours."]}}